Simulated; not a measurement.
{"formula": "SrCa8As6", "space_group": "R-3", "property": "point defect", "of": {"defect": "interstitial H"}, "method": {"name": "r²SCAN+rVV10 supercell at one k-point, searched from several starting structures in PBEsol, corrected for its size, and set against HSE06's band edges", "program": "VASP 6.6.1, with our DFT code for the band edges and the permittivity, and pydefect 0.10.1 for the correction", "known_error": "Hydrogen's levels were 0.07 eV from measured ones on average in eight semiconductors; formation energies were 0.5 eV off for Schottky and Frenkel pairs, nearly all in halides, and a like calculation of neutral oxygen vacancies was 0.8 eV off."}, "notes": ["Charges from +1 to −1 were calculated, in a supercell of 60 atoms whose images lie 12.0 Å apart. There, at one mean-value k-point, away from Γ, VASP relaxed eleven defect structures with PBEsol, and then, with r²SCAN+rVV10, the best at each charge that the defect held. A relaxation stops, often at its first step in the second functional, once it is predicted to gain under 4 meV more in the first or 8 meV in the second, and that gain is counted. One that runs out of steps may have up to 50 meV left. The size correction (after Kumagai and Oba) uses a static permittivity of 12.7 to 16.7 by axis.", "H₂ is taken as no richer than at 1000 K and 1 bar, and all else is at 0 K.", "Only its likeliest places were calculated, so a lower one may have been missed. Only the nearest neighbours are listed, so longer bonds may be left out.", "The remaining notes are on the crystal's structure and ground state.", "The gap in r²SCAN+rVV10 is typically 20 to 30% too narrow, by our tests."], "values": {"host_band_gap_eV": 2.05, "stable_charges": [1, -1], "transition_levels": [{"charges": "+1/-1", "above_valence_band_eV": 0.74, "below_conduction_band_eV": 1.31}], "formation_energy_with_fermi_level_at_valence_band_top_eV": {"+1": 0.62, "-1": 2.09}, "formation_energy_with_fermi_level_in_mid_gap_eV": 1.07, "growth_for_these_energies": {"favours_the_defect": "most", "chemical_potentials_from_elements_at_0_K_eV": {"H": -0.75}, "in_equilibrium_with": ["the phases into which the crystal would decompose, in its place", "solid Ca₃As₂ from our own calculations", "solid Ca₄As₃ from the Materials Project", "solid Ca₅As₃H (structure by analogy)"]}}, "structure": {"cell": {"a": 8.282, "c": 21.805}, "sites": [["Sr", "3a", 0, 0, 0], ["Ca", "6c", 0, 0, 0.333], ["Ca", "18f", 0.0006, 0.335, 0.7816], ["As", "18f", 0.0008, 0.3375, 0.9224]], "relaxed_in": "r²SCAN+rVV10", "starting_structure": "a calculated one from the Alexandria database"}, "ground_state": {"method": "r²SCAN+rVV10", "program": "our DFT code", "energy_above_hull_meV_per_atom": 20, "magnetic_order": "none"}, "notes_on_the_results": {"notes": ["Aligned by the mean electrostatic potential, HSE06's valence-band top lies 0.16 eV below r²SCAN+rVV10's, and its conduction-band bottom 0.19 eV above r²SCAN+rVV10's, whose gap is 1.69 eV with the supercell's settings. Unless it is said below, a deep level stays put while those edges move, so its depth changes by that edge's shift.", "The level (+1/−1) takes more than one electron at once (negative U), and there the charge 0 lies 0.27 eV higher with its hole self-trapped (and its self-interaction taken out).", "At a charge of +1, it has 1 As at 1.57 Å. At a charge of −1, it has 3 Ca at 2.44 to 2.64 Å.", "These energies put the crystal 20 meV per atom above its competing phases of other formulas, which is within the functional's error, so it is taken as level with them, which narrows the chemical potentials' range or fixes them. From H₂ gas at 1000 K and 1 bar, whatever else that would form, H⁺ costs 0.57 eV with the Fermi level at the valence-band top.", "The following capture's numbers are only for information, and aren't settled, since one of its two states is never stable. At a charge of 0 the defect can capture an electron from the conduction-band bottom, which frees 1.58 eV. The atoms then move, by 3.3 amu^½ Å in mass-weighted distance, and give 0.83 eV to phonons, so the emission peaks at 0.74 eV. Of that relaxation, 0.12 eV is the correction for the cell's size, mostly for the ions' polarisation beyond it. The motion and its forces are only those within the cell. By the forces that set off that motion, the phonons' mean energy is 61 meV, and so the Huang–Rhys factor is 14. That makes the band 0.53 eV wide at half its height in the cold, and 0.58 eV at 300 K. The two states' parabolas cross 0.17 eV up, which is the classical barrier to capture without light. Any error in HSE06's gap passes into these energies. This capture is at the level (0/−1), 0.47 eV above the valence-band top and 1.58 eV below the conduction-band bottom. That isn't among the levels above, since the state at a charge of 0 misses being stable by 0.27 eV where it comes nearest. In that state the hole traps itself. 38% of its orbital is on one As, with 14% on one H and 6% on another As nearby. The first As's 6 bonds to Ca, of 2.84 to 3.25 Å, lengthen by between 0.01 and 0.07 Å, and its bond to Sr, of 3.16 Å, lengthens by 0.04 Å. Farther out, one H at 3.26 Å moves most, by 0.94 Å inwards.", "With the Fermi level at the valence-band top, the formation energy is 1.62 eV at a charge of 0. By these runs that charge is never stable."]}, "run_times": {"this_property": ["Our DFT code, r²SCAN single point, 2 runs (15 atoms): 11 s (3×3×3 k-mesh) and 18 s (98 k-points) on 4 vCPUs (AMD EPYC).", "Our DFT code, r²SCAN single point with band energies, 2 runs (15 atoms, 3×3×3 k-mesh): 10 s (bands at 31 k-points) and 11 s (bands at 44 k-points) on 16 vCPUs (AMD EPYC).", "Our DFT code, r²SCAN single point with band energies (15 atoms, 3×3×3 k-mesh, bands at 7 k-points): 15 s on 4 vCPUs (AMD EPYC).", "Our DFT code, HSE06 single point with band energies (15 atoms, 3×3×3 k-mesh, bands at 4 k-points): 1.8 min on 16 vCPUs (AMD EPYC).", "Our DFT code, r²SCAN single point with band energies (15 atoms, 4×4×4 k-mesh, bands at 4 k-points): 9 s on 4 vCPUs (AMD EPYC).", "Our DFT code, r²SCAN DFPT Γ-point phonons, permittivity and Born charges with their ground state (15 atoms, 50 k-points, further k-points of its own for the field's response): 70 s on 16 vCPUs (Intel Xeon).", "pydefect, finite-size charge corrections, 17 runs: 2 to 4 s each on 4 vCPUs, summing to 43 s.", "Its runs, timed or not, include those on the perfect crystal, and any on an element, but not those behind its hull of competing phases."]}}